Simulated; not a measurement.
{"formula": "Ca2LaAu", "space_group": "Pnma", "property": "magnetic ground state among collinear orders", "method": {"name": "r²SCAN", "program": "dft", "known_error": "On metals with no moment on V to Ni or in an f shell in our tests, it told rightly whether a magnet has a net moment or is an antiferromagnet in 4 of 7, gave moments to 7 of 18 that have no magnetic order, and made weak magnets' moments several times too large. Its competing phases and elements may have used any of our builds. Put on one zero, their energies agreed within 0.13 meV per atom in nine of ten, but about one magnetic run in fifty ended in another state."}, "notes": ["The moments are spins alone, and a site's is that within a sphere whose radius is about 0.4 of its atom's shortest bond.", "The values with spin–orbit coupling rest on a further run, with no atom moved and the spins started along c. All the others leave it out.", "The polarisation is averaged over about 0.1 eV.", "r²SCAN can give a metal moments that are too large, or that the real one lacks, and can choose the wrong order."], "caution": "Some of these results are doubtful; see the notes after them.", "values": {"magnetic_order": "ferromagnetic", "kind_of_order_is_decided_in_this_method": true, "net_moment_μB_per_formula_unit": 0.17, "magnetisation_T": 0.015, "site_moments_μB": {"La": 0.05}, "spin_polarisation_at_fermi_level_percent": 6, "with_spin_orbit": {"net_spin_moment_μB_per_formula_unit": 0.2}, "without_it_on_the_same_k_points": {"net_spin_moment_μB_per_formula_unit": 0.14}, "list_of_orders": [{"order": "parallel spins", "energy_meV_per_magnetic_atom": 0}, {"order": "no moments", "energy_meV_per_magnetic_atom": 25}]}, "structure": {"cell": {"a": 7.597, "b": 10.634, "c": 6.598}, "sites": [["Ca", "8d", 0.1738, 0.0638, 0.1694], ["La", "4c", 0.0305, 0.25, 0.635], ["Au", "4c", 0.3845, 0.25, 0.4294]], "relaxed_in": "r²SCAN", "starting_structure": "a calculated one from the Alexandria database"}, "ground_state": {"method": "r²SCAN", "program": "dft", "energy_above_hull_meV_per_atom": 47}, "notes_on_the_results": {"notes": ["By their coarse meshes of k-points, the list's energies can be several meV off.", "This is the lowest state found from seven collinear starts. The list's distances and energies, per La, are from rougher runs with fewer k-points, on the structure relaxed from parallel spins. With the two compared states relaxed and with the full k-points, the best other state lies 25 meV per La higher."]}}